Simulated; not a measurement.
{"formula": "Na3LiNp2O6", "space_group": "C2/m", "property": "magnetic ground state among collinear orders", "method": {"name": "r²SCAN+U (U = 1 eV on Np)", "program": "dft", "known_error": "Our tests don't give its error for the magnetic order of a compound of Np or Pu, and it can choose the wrong order, or give one to a crystal that really has none."}, "notes": ["The moments are spins alone, and a site's is that within a sphere whose radius is about 0.4 of its atom's shortest bond.", "The values with spin–orbit coupling rest on a further run, with no atom moved and the spins started along c. All the others leave it out. A small change in an actinide's spin doesn't show that the coupling matters little.", "The moments on neptunium are the spins alone, without the orbital moment, which opposes the spin and is usually as large or larger. The real moments on neptunium, and their order, may be quite different, or they may vanish.", "With spin–orbit coupling a gap in r²SCAN+U is usually too narrow, so it needn't be nearer the real one than the gap without."], "caution": "Some of these results are doubtful; see the notes after them.", "values": {"magnetic_order": "ferromagnetic", "kind_of_order_is_decided_in_this_method": false, "net_moment_μB_per_formula_unit": 6.0, "magnetisation_T": 0.42, "site_moments_μB": {"Np": 2.62}, "with_spin_orbit": {"sizes_of_spin_moments_μB": {"Np": 2.48}, "net_spin_moment_μB_per_formula_unit": 5.73}, "without_it_on_the_same_k_points": {"sizes_of_spin_moments_μB": {"Np": 2.62}, "net_spin_moment_μB_per_formula_unit": 6.0}, "list_of_orders": [{"order": "parallel spins", "energy_meV_per_magnetic_atom": 0}, {"order": "spins opposed in none of the Np–Np pairs at 3.40 Å and all at 5.81 Å", "energy_meV_per_magnetic_atom": 0.1}, {"order": "spins opposed in 1/3 of the Np–Np pairs at 3.40 Å and none at 5.81 Å", "energy_meV_per_magnetic_atom": 1.7}, {"order": "spins opposed in 1/3 of the Np–Np pairs at 3.40 Å and all at 5.81 Å", "energy_meV_per_magnetic_atom": 1.8}, {"order": "spins opposed in all of the Np–Np pairs at 3.40 Å and half at 5.81 Å", "energy_meV_per_magnetic_atom": 4.5}]}, "structure": {"cell": {"a": 5.899, "b": 10.204, "c": 5.812, "beta": 109.6}, "sites": [["Na", "2a", 0, 0, 0], ["Na", "4g", 0, 0.346, 0], ["Li", "2d", 0, 0.5, 0.5], ["Np", "4h", 0, 0.1672, 0.5], ["O", "4i", 0.2222, 0, 0.7197], ["O", "8j", 0.2484, 0.3244, 0.7181]], "relaxed_in": "r²SCAN+U (U = 1 eV on Np)", "starting_structure": "a calculated one from the Alexandria database"}, "ground_state": {"method": "r²SCAN+U", "program": "dft", "energy_above_hull_meV_per_atom": 38}, "notes_on_the_results": {"notes": ["By their coarse meshes of k-points, the list's energies can be several meV off.", "The magnetic order is undecided, since the lowest states are too close to rank with confidence. One of them has opposed spins and no net moment, and the values are for another.", "This is the lowest state found from 14 collinear starts. The list's distances and energies, per Np, are from rougher runs with fewer k-points, on the structure relaxed from parallel spins. With the full k-points, and relaxed only where that promised a gain, the best other state lies 0.1 meV per Np higher. In the rougher runs, an opposed order at +1.9 meV per Np has a gap in r²SCAN+U that is 0.16 eV wider than parallel spins'. The list leaves out further states, from +1.9 up.", "The electrons with a U may settle in several states, and this is the lowest that a search found in this cell. A run that starts from free atoms' orbitals, with high parallel spins, ends instead in another insulating state. That lies 25 meV per atom above the lowest state that a search of the orbitals finds, with both on a starting guess that a learned potential had relaxed and DFT hadn't."]}}